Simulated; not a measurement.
{"formula": "Ca2Pd4ZnSi3", "space_group": "P-4m2", "property": "orbital make-up of the electronic states", "method": {"name": "r²SCAN, with Löwdin's projections of the states", "program": "our DFT code", "known_error": "In our tests on 61 crystals, our DFT code and VASP agreed within 0.05 eV on a centre and 1 point on a share nine times in ten, but another choice of orbitals often changes a share by 10 to 60% of itself, and typically moves a centre by 0.1 eV, or by 0.3 for an early metal's d and 0.7 for a metal's p."}, "notes": ["Our DFT code projects the states on free atoms' orbitals, made orthogonal by Löwdin's method, and our own script averages over energy, so counts and shares are approximate.", "A shell's centre is the mean energy of the middle 80% of its filled states, over all its element's atoms, and its marks are the means around their 10% and 90% points. Its count includes its share of the bonds, so a formally empty shell has one too.", "In our tests against measurement (in arXiv:1505.05245 and arXiv:2007.11150), r²SCAN put the d states of Zn and Cd 1.6 to 3.2 eV too high.", "Energies are from the Fermi level, and states are counted down to −12 eV, or −17 for Zn 3d and Si 3p. A shell may have gaps between its marks, so its centre is a mean and needn't be a level. Weight in a distant band can pull a mark far out, and the centre too.", "Densities of states are of both spins, and are converged to about 5%, except beside narrow peaks and in dips. Those at the Fermi level are averaged over about 0.1 eV, so beside a steep edge they take in its tail.", "The rest of the states lies in shells that aren't named, such as most elements' outer s, or in no orbital, as between the atoms. Most metals' empty p shells aren't projected on, so their neighbours' counts and shares take in part of that weight.", "The empty d shell of Ca is projected on for the shares, and not for the counts.", "The d shell of Ca is wide enough to take in part of the neighbours' states, so its weight at the Fermi level can be too high."], "values": {"filled_shells": {"Pd 4d": {"electrons_per_atom": 9.4, "centre_eV": -3.92, "lower_mark_eV": -5.5, "upper_mark_eV": -2.3}, "Zn 3d": {"electrons_per_atom": 10.0, "centre_eV": -7.56, "lower_mark_eV": -7.7, "upper_mark_eV": -7.0}, "Si 3p": {"electrons_per_atom": 3.2, "centre_eV": -3.25, "lower_mark_eV": -5.7, "upper_mark_eV": -0.4}}, "states_at_the_fermi_level_per_eV_per_atom": 0.46, "mean_states_per_eV_per_atom_in_ranges_from_the_fermi_level": {"−1.5 to 0 eV": 0.42, "−0.3 to 0 eV": 0.48, "0 to 0.3 eV": 0.43, "0 to 1.5 eV": 0.38}, "shares_at_the_fermi_level_percent": {"Si 3p": 41, "Pd 4d": 23, "Ca 3d": 18, "the rest": 18}, "states_at_the_fermi_level_per_eV_per_atom_of_its_element": {"Ca 3d": 0.41, "Pd 4d": 0.26, "Zn 3d": 0.011, "Si 3p": 0.64}}, "structure": {"cell": {"a": 4.248, "c": 9.816}, "sites": [["Ca", "2g", 0, 0.5, 0.2516], ["Pd", "1a", 0, 0, 0], ["Pd", "1b", 0.5, 0.5, 0], ["Pd", "2g", 0, 0.5, 0.6333], ["Zn", "1c", 0.5, 0.5, 0.5], ["Si", "1d", 0, 0, 0.5], ["Si", "2g", 0, 0.5, 0.8752]], "relaxed_in": "r²SCAN", "starting_structure": "a calculated one from the Alexandria database"}, "ground_state": {"method": "r²SCAN", "program": "our DFT code", "energy_above_hull_meV_per_atom": 24, "magnetic_order": "none"}, "notes_on_the_results": {"notes": ["Within 1.5 eV of the Fermi level the density of states, per eV and atom and averaged over about 0.1 eV, is highest (0.54) at −0.45 eV. Within 1.5 eV of the Fermi level it is lowest (0.26) at the lower end of that range."]}, "run_times": {"this_property": ["Our DFT code, r²SCAN single point with density of states, 2 runs (10 atoms, 324 k-points, 1,792-point k-mesh for the density of states): 24 s each on 16 vCPUs (AMD EPYC).", "Of these, the runs added for the analysis of the shells (methods run: r²SCAN) used 6.4 vCPU-minutes.", "Of these, the runs added for the analysis of the Fermi level (methods run: r²SCAN) used 6.4 vCPU-minutes.", "A calculation may also rest on runs that weren't added for it."]}}